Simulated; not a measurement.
{"formula": "Co2N", "space_group": "Cmmm", "property": "magnetic moments under pressure", "method": {"name": "r²SCAN, from cells of slightly less and more volume with the shape and atoms relaxed, at 0 K", "program": "dft", "known_error": "In our tests of r²SCAN on three strongly magnetic metals, the net moment's fall with pressure was within 12% of the measured one in two of them, but three times too small in YFe₂, and in 29 crystals whose d ln m/d ln V was 1 or more, another meta-GGA found no magnetic order in half, and typically differed by a factor of two in the rest."}, "notes": ["The remaining notes are on the crystal's structure and ground state.", "A real form can lie above another if it is made at high pressure or temperature. DFT can also misrank two forms, as r²SCAN puts rutile above anatase, and hcp Co above bcc.", "r²SCAN can give a metal moments that are too large, or that the real one lacks, and can choose the wrong order.", "r²SCAN puts the magnetic metals Cr, Fe and Co too low in energy beside many of their compounds, so this crystal's energy above the hull may be too high."], "caution": "Some of these results are doubtful; see the notes after them.", "structure": {"cell": {"a": 6.13, "b": 6.546, "c": 2.795}, "sites": [["Co", "4g", 0.2942, 0, 0], ["Co", "4j", 0, 0.2135, 0.5], ["N", "2a", 0, 0, 0], ["N", "2c", 0.5, 0, 0.5]], "relaxed_in": "r²SCAN", "starting_structure": "a calculated one from the Open Quantum Materials Database"}, "values": {"log_moment_slope_with_log_volume": 1.93, "hydrostatic_bulk_modulus_GPa": 229}, "ground_state": {"method": "r²SCAN", "program": "dft", "energy_above_hull_meV_per_atom": 204, "magnetic_order": "antiferromagnetic"}, "notes_on_the_results": {"notes": ["With 2% less and more volume (steps of 0.02 in ln V), and the shape and atoms relaxed, in the same magnetic order, the pressure changes by +4.77 and −4.38 GPa, which is a bulk modulus of 229 GPa. Each 1% of volume changes a by 0.19%, b by 0.47% and c by 0.34%.", "The integral of the spin density's size, which is 0.74 μB per atom, changes by −4.08% when squeezed and by +3.64% when stretched, so d ln m/d ln V is 1.93.", "Its elastic constants give a hydrostatic bulk modulus of 204 GPa instead, so the modulus and any slopes are rough.", "The remaining notes are on the crystal's structure and ground state.", "The crystal's relaxation began in space group P4_2/mnm with 6 atoms in the primitive cell, and didn't keep that symmetry.", "Another structure of this formula, a measured one (COD 1528414) in space group Pnnm, lies 7 meV per atom below the crystal."]}, "run_times": {"this_property": ["r²SCAN relaxation in a fixed cell, 6 runs (6 atoms, 1,536 k-points, spin-polarised): from 24 s (3 steps) to 34 s (4 steps) on 16 vCPUs (AMD EPYC), summing to 2.8 min."]}}